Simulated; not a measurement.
{"formula": "C9H4BrNS3", "space_group": "C2/c", "property": "electric field gradients and quadrupole couplings", "method": {"name": "r²SCAN+rVV10", "program": "dft", "known_error": "In our tests on 74 crystals, 83 quadrupole couplings of various elements lay typically 10% from the measured ones, and within 25% four times in five, though small ones can be far off."}, "notes": ["The gradients are for atoms at rest. Vzz is the tensor's principal value of largest size. A coupling is the size of eQVzz/h, for the isotope's tabulated quadrupole moment Q (Stone, IAEA, INDC(NDS)-0833, 2021). A site's number counts its element's sites in the structure's order.", "Our tests had no ²H, and no ¹⁴N in a molecule. Where water or a CH₃, NH₃ or NH₄ group turns, a measured coupling is an average, and can be far smaller.", "The remaining notes are on the crystal's structure and ground state.", "In a crystal of molecules, the gap in r²SCAN+rVV10 was typically 35 to 45% narrower than by G₀W₀ in our tests."], "caution": "Some of these results are doubtful; see the notes after them.", "values": {"sites": {"C1": {"Vzz_1e21_V_per_m2": 2.01, "asymmetry": 0.4}, "C2": {"Vzz_1e21_V_per_m2": 1.96, "asymmetry": 0.17}, "C3": {"Vzz_1e21_V_per_m2": 2.72, "asymmetry": 0.23}, "C4": {"Vzz_1e21_V_per_m2": -1.82, "asymmetry": 0.9}, "C5": {"Vzz_1e21_V_per_m2": -2.6, "asymmetry": 0.05}, "C6": {"Vzz_1e21_V_per_m2": -2.23, "asymmetry": 0.16}, "C7": {"Vzz_1e21_V_per_m2": 2.61, "asymmetry": 0.24}, "C8": {"Vzz_1e21_V_per_m2": 1.7, "asymmetry": 0.31}, "C9": {"Vzz_1e21_V_per_m2": 2.7, "asymmetry": 0.27}, "H1": {"Vzz_1e21_V_per_m2": 2.87, "asymmetry": 0.08, "isotope": "2H", "quadrupole_coupling_size_MHz": 0.198, "highest_NQR_line_MHz": 0.152}, "H2": {"Vzz_1e21_V_per_m2": 2.94, "asymmetry": 0.06, "isotope": "2H", "quadrupole_coupling_size_MHz": 0.203, "highest_NQR_line_MHz": 0.155}, "H3": {"Vzz_1e21_V_per_m2": 2.88, "asymmetry": 0.05, "isotope": "2H", "quadrupole_coupling_size_MHz": 0.199, "highest_NQR_line_MHz": 0.152}, "H4": {"Vzz_1e21_V_per_m2": 2.89, "asymmetry": 0.08, "isotope": "2H", "quadrupole_coupling_size_MHz": 0.2, "highest_NQR_line_MHz": 0.154}, "N": {"Vzz_1e21_V_per_m2": -7.31, "asymmetry": 0.56, "isotope": "14N", "quadrupole_coupling_size_MHz": 3.61, "highest_NQR_line_MHz": 3.21}, "S1": {"Vzz_1e21_V_per_m2": 17.2, "asymmetry": 0.64, "isotope": "33S", "quadrupole_coupling_size_MHz": 28.8, "highest_NQR_line_MHz": 15.4}, "S2": {"Vzz_1e21_V_per_m2": -26.8, "asymmetry": 0.78, "isotope": "33S", "quadrupole_coupling_size_MHz": 44.9, "highest_NQR_line_MHz": 24.6}, "S3": {"Vzz_1e21_V_per_m2": 17.6, "asymmetry": 0.67, "isotope": "33S", "quadrupole_coupling_size_MHz": 29.5, "highest_NQR_line_MHz": 15.8}, "Br": {"Vzz_1e21_V_per_m2": 80.3, "asymmetry": 0.08, "Vzz_axis": "towards a neighbouring C", "isotope": "79Br", "quadrupole_coupling_size_MHz": 599, "highest_NQR_line_MHz": 300}}}, "structure": {"cell": {"a": 18.533, "b": 4.653, "c": 25.222, "beta": 110.75}, "sites": [["C", "8f", 0.0291, 0.0497, 0.4425], ["C", "8f", 0.036, 0.1502, 0.9027], ["C", "8f", 0.0995, 0.1496, 0.4771], ["C", "8f", 0.1112, 0.1991, 0.9068], ["C", "8f", 0.1297, 0.2176, 0.1949], ["C", "8f", 0.1391, 0.3835, 0.8727], ["C", "8f", 0.15, 0.2585, 0.3031], ["C", "8f", 0.2144, 0.4322, 0.8761], ["C", "8f", 0.2206, 0.3632, 0.3371], ["H", "8f", 0.0129, 0.2595, 0.6276], ["H", "8f", 0.0247, 0.1166, 0.0538], ["H", "8f", 0.2256, 0.2105, 0.6659], ["H", "8f", 0.2366, 0.1752, 0.0933], ["N", "8f", 0.1285, 0.3619, 0.157], ["S", "8f", 0.0755, 0.4102, 0.3196], ["S", "8f", 0.1324, 0.0014, 0.2495], ["S", "8f", 0.1745, 0.0042, 0.4612], ["Br", "8f", 0.1177, 0.3888, 0.5399]], "relaxed_in": "r²SCAN+rVV10", "starting_structure": "a measured one from the Crystallography Open Database"}, "ground_state": {"method": "r²SCAN+rVV10", "program": "dft", "energy_above_hull_meV_per_atom": 402, "magnetic_order": "none"}, "notes_on_the_results": {"notes": ["Among the atoms of Br, Vzz lies along 2 different directions.", "By Löwdin's projections, Br's p orbital along the axis of Vzz holds 1.15 electrons, and the two across it 1.93 each on average. These counts move charge from anions to cations, so they compare only between sites with like neighbours, and to about 0.03 electron. In our tests such counts followed large changes of a gradient, but not always those of about 10%.", "Where the asymmetry is near 1, Vzz's sign and axis say little."]}, "run_times": {"this_property": ["r²SCAN+rVV10 single point with electric field gradients (72 atoms, 45 k-points): 45 s on 16 vCPUs (Intel Xeon).", "r²SCAN+rVV10 single point (72 atoms, 45 k-points): 1.8 min on 16 vCPUs (Intel Xeon).", "Together these used 41 vCPU-minutes."]}}